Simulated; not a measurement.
{"formula": "SrBiCuS3", "space_group": "Cmcm", "property": "electronic permittivity and Born charges", "method": {"name": "HSE06 perturbation theory, with the ions held, on the structure from r²SCAN", "program": "dft", "known_error": "In our tests of HSE06 on 19 crystals without moments, the electronic permittivity was typically 2% from the measured one, and at worst 35% too low."}, "notes": ["The indices and the reflectance, at normal incidence, hold well below the gap and above the vibrations, and the polarisability is by Clausius and Mossotti's relation. A single permittivity is a mean over directions, and the single index and the reflectance follow from the mean electronic permittivity. The principal indices are listed lowest first, and the birefringence is their spread.", "Tensors have x along a and y in the plane of a and b, and a Born tensor is that of the atom at its site's listed position, with a row for each direction of the field. An element's sites are numbered in the structure's order.", "The structure's stability wasn't tested in HSE06.", "The values leave out spin–orbit coupling.", "The remaining notes are on the crystal's structure and ground state.", "r²SCAN puts Cu's and Ag's filled d levels too high, so such a compound's gap is typically 0.6 to 1.1 eV too narrow, and can close.", "With spin–orbit coupling a gap in r²SCAN is usually too narrow, so it needn't be nearer the real one than the gap without."], "caution": "Some of these results are doubtful; see the notes after them.", "values": {"electronic_permittivity": 7.62, "refractive_index": 2.76, "principal_refractive_indices": [2.473, 2.863, 2.92], "birefringence": 0.447, "reflectance_below_the_gap": 0.219, "electronic_polarisability_Å3_per_formula_unit": 22.4, "electronic_permittivity_tensor": [[8.2, 0, 0], [0, 6.12, 0], [0, 0, 8.53]], "born_charges_e": [{"site": "Sr", "mean": 2.92, "tensor": [[2.74, 0, 0], [0, 3.55, 0], [0, 0, 2.46]]}, {"site": "Bi", "mean": 5.26, "tensor": [[6.56, 0, 0], [0, 2.8, 0.23], [0, -0.49, 6.43]]}, {"site": "Cu", "mean": 0.52, "tensor": [[0.71, 0, 0], [0, 0.36, 0], [0, 0, 0.5]]}, {"site": "S1", "mean": -3.07, "tensor": [[-2.31, 0, 0], [0, -2.02, 0], [0, 0, -4.87]]}, {"site": "S2", "mean": -2.82, "tensor": [[-3.85, 0, 0], [0, -2.35, 0.57], [0, 0.48, -2.26]]}]}, "structure": {"cell": {"a": 3.994, "b": 13.014, "c": 10.488}, "sites": [["Sr", "4c", 0, 0.2515, 0.25], ["Bi", "4a", 0, 0, 0], ["Cu", "4c", 0, 0.531, 0.25], ["S", "4c", 0, 0.9242, 0.25], ["S", "8f", 0, 0.3587, 0.5719]], "relaxed_in": "r²SCAN", "starting_structure": "a calculated one, made by putting other elements into a structure from the Materials Project or the Crystallography Open Database and relaxing it with the learned potential PET-OMat"}, "ground_state": {"method": "r²SCAN", "program": "dft", "energy_above_hull_meV_per_atom": 17, "magnetic_order": "none"}, "notes_on_the_results": {"notes": ["Those differ slightly, which adds to the error of any difference between the runs, and can by itself fail a check.", "The field's first k-mesh was too coarse, so HSE06's response is from a finer one.", "The remaining notes are on the crystal's structure and ground state.", "The crystal lies 17 meV per atom above another structure of this formula, one built by analogy with a form of SrLaCuS₃, in space group Pnma."]}, "run_times": {"this_property": ["HSE06 single point (12 atoms, 24 k-points): 15 s on 16 vCPUs (Intel Xeon).", "HSE06 DFPT permittivity and Born charges with their ground state (12 atoms, 24 k-points): 34 min on 16 vCPUs (Intel Xeon).", "r²SCAN DFPT permittivity and Born charges with their ground state (12 atoms, 24 k-points): 77 s on 16 vCPUs (Intel Xeon).", "r²SCAN DFPT permittivity and Born charges with their ground state (12 atoms, 81 k-points, 192-point k-mesh for the density and further k-points of its own for the field's response): 4.3 min on 4 vCPUs (Intel Xeon 6975P-C).", "HSE06 DFPT permittivity and Born charges with their ground state (12 atoms, 96 k-points, further k-points of its own for the field's response): 4.3 min on 32 vCPUs (Intel Xeon).", "Together these used 12 vCPU-hours."]}}